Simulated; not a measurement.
{"formula": "SnV3O8", "space_group": "P1", "property": "surface energy and band edges", "of": {"face": "(0 1 1)", "terminations": ["O, with V at 0.30 Å and O at 0.51 Å beneath it as cut", "O, with VO at 0.64 Å beneath it as cut"]}, "method": {"name": "r²SCAN+U (U = 1 eV on V) on a slab, with HSE06 for the band edges that are marked so", "program": "dft"}, "notes": ["The cut breaks 15.0 V–O (1.90 to 2.23 Å) and 3.0 Sn–O (2.03 Å) bonds per nm², for the two new faces together.", "The slab's two sides differ, so its energy and stress are their means, and any pair of numbers is in the order of the terminations.", "The slab is bare and stoichiometric. A learned potential (PET-OMat) chose its cut and starting positions, from which r²SCAN+U relaxed it, with its middle held.", "The values leave out spin–orbit coupling.", "The remaining notes are on the crystal's structure and ground state.", "r²SCAN+U can choose the wrong magnetic order, or give one to a crystal that really has none.", "A U can give moments to a compound with one d electron that really has none, as it does the metal SrVO₃, and VO₂, whose ions really pair.", "With a U, an order of the d orbitals can distort a crystal far more than it really does."], "caution": "Some of these results are doubtful; see the notes after them.", "values": {"mean_surface_energy_J_per_m2": null, "ionisation_energy_eV": null, "electron_affinity_eV": null}, "structure": {"cell": {"a": 4.534, "b": 4.988, "c": 5.494, "alpha": 89.26, "beta": 89.34, "gamma": 89.15}, "sites": [["Sn", "1a", 0, 0, 0], ["V", "1a", 0.021, 0.5216, 0.346], ["V", "1a", 0.5043, 0.0197, 0.5032], ["V", "1a", 0.5152, 0.4917, 0.8309], ["O", "1a", 0.2299, 0.6506, 0.0481], ["O", "1a", 0.2344, 0.1705, 0.297], ["O", "1a", 0.2639, 0.6719, 0.5398], ["O", "1a", 0.2798, 0.1882, 0.7733], ["O", "1a", 0.7086, 0.8364, 0.7685], ["O", "1a", 0.7274, 0.3363, 0.5408], ["O", "1a", 0.7616, 0.3553, 0.0416], ["O", "1a", 0.7722, 0.8322, 0.2907]], "relaxed_in": "r²SCAN+U (U = 1 eV on V)", "starting_structure": "a calculated one from the Alexandria database", "slab": {"atoms": 60, "thickness_A": 18.6, "surface_cell": {"a": 4.53, "b": 7.37, "gamma": 90.1}}}, "ground_state": {"method": "r²SCAN+U", "program": "dft", "energy_above_hull_meV_per_atom": 32, "magnetic_order": "ferromagnetic"}, "notes_on_the_results": {"notes": ["The slab, or the cell that it's set against, may not have kept the crystal's state of spins and orbitals, since the slab has under a quarter of that cell's gap. So its figures are unreliable, and none is given as a value.", "In the slab's middle, the orbitals that have a U started from the crystal's own filling. Near its faces they went on from a thinner slab's, which had started from that too. The free atoms were slightly shaken. Some or all of the outer V ions ended in another filling than the crystal's. The outer ions' other fillings weren't searched, and one may lie lower.", "The remaining notes are on the crystal's structure and ground state.", "The crystal's relaxation began in space group P2 with 12 atoms in the primitive cell, and didn't keep that symmetry."], "on_the_method": {"known_error": "None applies, since it gives no value."}}, "run_times": {"this_property": ["The learned potential PET-OMat, first guess at the structure, which DFT may not use (12 atoms): 9 s on 4 vCPUs (Intel Xeon).", "The learned potential PET-OMat, screening and relaxations of candidate slabs, 5 runs (at most 96 atoms): from 1.8 min (1 face) to 6.5 min (14 faces) on 16 vCPUs, summing to 16 min.", "r²SCAN+U single point, 35 runs (spin-polarised): from 19 s (12 atoms, 240 k-points) to 36 min (144 atoms, 12 k-points, cell with vacuum) on 16 vCPUs (AMD EPYC), summing to 2.8 h.", "r²SCAN+U single point, 6 runs (spin-polarised, cell with vacuum): from 5.3 min (60 atoms, 120 k-points) to 67 min (120 atoms, 60 k-points) on 32 vCPUs, summing to 2.5 h.", "r²SCAN+U relaxation in a fixed cell, 14 runs (spin-polarised): from 40 s (12 atoms, 240 k-points, 7 steps) to 19 min (60 atoms, 40 k-points, cell with vacuum, 17 steps) on 16 vCPUs (AMD EPYC), summing to 95 min.", "r²SCAN+U single point with band energies, 3 runs (spin-polarised): from 16 s (12 atoms, 160 k-points, bands at 1 k-point) to 9.2 min (60 atoms, 96 k-points, bands at 29 k-points, cell with vacuum) on 16 vCPUs (AMD EPYC), summing to 18 min.", "r²SCAN+U single point with band energies (12 atoms, 54 k-points, bands at 1 k-point, spin-polarised): 12 s on 4 vCPUs (AMD EPYC).", "HSE06 single point with band energies (12 atoms, 54 k-points, bands at 6 k-points, spin-polarised): 59 s on 16 vCPUs (AMD EPYC).", "HSE06 single point, 2 runs (spin-polarised, cell with vacuum): 78 min (48 atoms, 9 k-points) and 85 min (36 atoms, 15 k-points) on 16 vCPUs (AMD EPYC).", "Together these used 204 vCPU-hours.", "These runs were for 9 cuts of its faces together."]}}